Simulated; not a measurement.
{"formula": "LaWO4F", "space_group": "C2/m", "property": "effective masses", "method": {"name": "r²SCAN without spin–orbit coupling or phonons, as the bare bands' conductivity masses, averaged over each edge's carriers at 300 K", "program": "The DFT code and BoltzTraP2 26.3.1", "known_error": "We have no test on bands as narrow as its holes', whose masses depend strongly on the functional, and whose real carriers often hop as small polarons, while in our tests the electrons' masses of 12 semiconductors were 8% off HSE06's."}, "notes": ["A carrier's mass is the harmonic mean over directions.", "The distance to the next band is the least at one k-point, among the states within 0.1 eV of the edge.", "A density-of-states mass gives the effective density of states at 300 K, and can lie under the conductivity mass where a band isn't parabolic.", "Values are capped at 50 mₑ. A heavier mass is only rough, and the interpolation's noise can make it far too light.", "Coordinates of k are in the reciprocal axes of the conventional cell.", "The remaining notes are on the crystal's structure and ground state.", "In a wide-gap oxide of Ti, V, Nb, Ta, Mo or W, the gap in r²SCAN is typically 0 to 15% below the measured edge of absorption, by our tests."], "structure": {"cell": {"a": 9.997, "b": 7.692, "c": 7.184, "beta": 107.94}, "sites": [["La", "4i", 0.2053, 0, 0.1123], ["W", "4i", 0.3501, 0, 0.7256], ["O", "4i", 0.2679, 0, 0.4708], ["O", "4i", 0.4655, 0, 0.2207], ["O", "8j", 0.2041, 0.3187, 0.1585], ["F", "4i", 0.0137, 0, 0.8259]], "relaxed_in": "r²SCAN", "starting_structure": "a calculated one from the Alexandria database"}, "values": {"electron_mass_mₑ": 1.5, "electron_masses_by_direction_mₑ": {"at 9° from a": 1.3, "along b": 1.5, "at 9° from the normal to the ab plane": 1.9}, "electron_density_of_states_mass_mₑ": 1.5, "effective_density_of_conduction_states_at_300_K_per_cm3": 4.5e+19, "conduction_bottom_at": "zone-boundary point k = (0, 0, 0.5)", "distance_to_the_next_conduction_band_eV": 0.23, "hole_mass_mₑ": 22, "hole_masses_by_direction_mₑ": {"at 11° from [101]": 13, "at 9° from [10−1]": 19, "along b": "over 50"}, "hole_density_of_states_mass_mₑ": 15, "effective_density_of_valence_states_at_300_K_per_cm3": 1.4e+21, "valence_top_at": "Γ", "distance_to_the_next_valence_band_eV": 0.1}, "ground_state": {"method": "r²SCAN", "program": "dft", "energy_above_hull_meV_per_atom": 39, "magnetic_order": "none"}, "notes_on_the_results": {"notes": ["Holes, whose edge lies at Γ: 13.2 mₑ at 11° from [101], 19.1 at 9° from [10−1] and 120 along b, with a harmonic mean of 22.0. Their density-of-states mass, with all bands and valleys, is 14.9 mₑ. At the edge's own wavevector, the next band lies 0.24 eV lower. Among the states within 0.1 eV of the edge, that vertical distance falls to about 0.10 eV."]}, "run_times": {"this_property": ["r²SCAN single point with band energies, 4 runs (14 atoms, 45 k-points): from 8 s (bands at 70 k-points) to 20 s (bands at 320 k-points) on 16 vCPUs (AMD EPYC), summing to 57 s.", "r²SCAN single point with band energies (14 atoms, 45 k-points, bands at 5 k-points): 11 s on 4 vCPUs (AMD EPYC).", "BoltzTraP2, band interpolation and Boltzmann transport (14 atoms, 8 bands, 226 irreducible k-points): 6 s on 4 vCPUs (Intel Xeon).", "Together these used 16 vCPU-minutes."]}}